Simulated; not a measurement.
{"formula": "BaAu3Ga", "space_group": "P4/nmm", "property": "plasma frequency and Fermi velocity", "method": {"name": "r²SCAN", "program": "The DFT code and BoltzTraP2 26.3.1", "known_error": "In our tests on 28 metals, its plasma frequencies missed the measured ones by 13% in the median and were mostly too high, most of all in the magnets Fe and FeSn, at 1.7 and 2.6 times the measured."}, "notes": ["BoltzTraP2 interpolated the bands from 1430 irreducible k-points. The sums over the Fermi surface are at 300 K, without spin–orbit coupling. The plasma frequency is Drude's, unscreened. All electrons are taken to have one mean free path λ, which isn't calculated. Correlations that make electrons heavier are left out."], "values": {"plasma_frequency_eV": 3.57, "rms_fermi_velocity_1e5_m_per_s": 7.09, "resistivity_times_mean_free_path_1e-16_ohm_m2": 31.0, "lowest_plasma_frequency_eV": 2.96, "highest_plasma_frequency_eV": 4.55, "resistivity_times_mean_free_path_along_best_axis_1e-16_ohm_m2": 21.9, "resistivity_times_mean_free_path_along_worst_axis_1e-16_ohm_m2": 39.0}, "structure": {"origin_choice": 2, "cell": {"a": 6.741, "c": 5.218}, "sites": [["Ba", "2a", 0.75, 0.25, 0], ["Au", "2c", 0.25, 0.25, 0.185], ["Au", "4e", 0, 0, 0.5], ["Ga", "2c", 0.25, 0.25, 0.7071]], "relaxed_in": "r²SCAN", "starting_structure": "a calculated one, made by putting other elements into a structure from the Materials Project or the Crystallography Open Database and relaxing it with the learned potential PET-OMat"}, "ground_state": {"method": "r²SCAN", "program": "dft", "energy_above_hull_meV_per_atom": 0, "magnetic_order": "none"}, "notes_on_the_results": {"notes": ["The plasma frequency is 2.96 eV in the ab plane and 4.55 along c, with a root mean square of 3.57. On their own k-mesh, these sums have 0.23 states per eV and atom at the Fermi level.", "The resistivity times λ is 39.0 × 10⁻¹⁶ Ω m² in the ab plane and 21.9 along c, with a harmonic mean of 31.0."]}, "run_times": {"this_property": ["r²SCAN single point with band energies (10 atoms, 180 k-points, bands at 42 k-points): 35 s on 4 vCPUs (Intel Xeon).", "r²SCAN single point with band energies, 9 runs (10 atoms, 180 k-points): from 8 s (bands at 100 k-points) to 31 s (bands at 576 k-points) on 16 vCPUs, summing to 2.2 min.", "BoltzTraP2, band interpolation and Boltzmann transport, 5 runs (10 atoms, 5 bands): from 7 s (100 irreducible k-points) to 26 s (1,430 irreducible k-points) on 4 vCPUs (AMD EPYC), summing to 60 s.", "Together these used 41 vCPU-minutes."]}}